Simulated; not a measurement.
{"formula": "Ti2CrNi", "space_group": "Fm-3m", "property": "Bader charges", "method": {"name": "r²SCAN, with Bader's analysis of the density", "program": "our DFT code", "known_error": "In our tests on over 100 crystals, our DFT code's and VASP's mean charges of an element differed by 0.01 e in the median, and by about 0.3 e at most, in perchlorates, where our DFT code's match a calculation with all the electrons."}, "notes": ["A Bader charge is not an oxidation state: in a salt it's usually smaller, and in an alloy it also counts how the atoms share the space.", "Our own script averages the atoms' charges, and gives any maximum of the density on a bond between two like atoms of a non-metal or metalloid to those atoms.", "Electrons between the atoms, as in an electride, count as an atom's unless the density has a maximum there.", "The remaining notes are on the crystal's structure and ground state.", "r²SCAN puts the magnetic metals Cr, Fe and Co too low in energy beside many of their compounds, so one that has been made can seem unstable, most of all where that element is among its competing phases."], "caution": "The crystal's structure or ground state is in some doubt; see the notes after the results.", "structure": {"cell": {"a": 5.981}, "sites": [["Ti", "8c", 0.25, 0.25, 0.25], ["Cr", "4a", 0, 0, 0], ["Ni", "4b", 0.5, 0.5, 0.5]], "relaxed_in": "r²SCAN", "starting_structure": "a calculated one from the Alexandria database"}, "values": {"mean_charges_e": {"Ti": 1.15, "Cr": -0.76, "Ni": -1.55}, "mean_basin_volumes_Å3": {"Ti": 10.3, "Cr": 15.8, "Ni": 17.2}}, "ground_state": {"method": "r²SCAN", "program": "our DFT code", "energy_above_hull_meV_per_atom": 100, "magnetic_order": "ferrimagnetic", "kind_of_order_is_decided_in_this_method": false}, "notes_on_the_results": {"notes": ["The remaining notes are on the crystal's structure and ground state.", "The magnetic order is undecided, since the lowest states are too close to rank with confidence. DFT often gives a metal weak moments that the real one lacks, so this one's may not be real."]}, "run_times": {"this_property": ["Our DFT code, r²SCAN single point with Bader charges (4 atoms, 16×16×16 k-mesh, spin-polarised): 1.9 min on 4 vCPUs (Intel Xeon)."]}}